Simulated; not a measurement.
{"formula": "EuPt2Si2", "space_group": "P4/nmm", "property": "electric field gradients and quadrupole couplings", "method": {"name": "r²SCAN", "program": "our DFT code", "known_error": "In our tests on 74 crystals, none a known magnet or with a U, 83 quadrupole couplings lay typically 10% from the measured ones, but small ones can be far off, and in four salts with nearly degenerate d orbitals Fe's Mössbauer splittings were mostly 1.6 to 3 times too large."}, "notes": ["The gradients are for atoms at rest. Vzz is the tensor's principal value of largest size. A coupling is the size of eQVzz/h, for the isotope's tabulated quadrupole moment Q (Stone, IAEA, INDC(NDS)-0833, 2021). A site's number counts its element's sites in the structure's order. The gradients are calculated with harder PAW data than usual, which can change the gradients at elements other than Pt by about a tenth.", "Spin–orbit coupling is left out, which can move the gradients at and beside Eu and Pt. In our tests it moved some heavy elements' by next to nothing, and Bi's in Bi₂Se₃ by over half.", "We haven't compared a gradient at Eu with measurement, so the known error doesn't cover it.", "The gradients are those of the magnetic state, whose order, uneven filling of the orbitals or slight distortion can give a site a gradient or an asymmetry that the structure's symmetry forbids. Where it makes a site's atoms differ, the largest is given. An NQR line leaves out the hyperfine field of that order, which would split it.", "The remaining notes are on the crystal's structure and ground state.", "r²SCAN puts Eu's filled 4f levels too high, which narrows the gap of a compound of divalent Eu or closes it, and its volume can be 5% too small. It also binds trivalent Eu too weakly, by about 0.6 eV for each Eu atom beyond its usual error, in our test against measurement.", "r²SCAN can choose the wrong magnetic order in a metal."], "caution": "Some of these results are doubtful; see the notes after them.", "structure": {"origin_choice": 2, "cell": {"a": 4.241, "c": 9.887}, "sites": [["Eu", "2c", 0.25, 0.25, 0.2556], ["Pt", "2a", 0.75, 0.25, 0], ["Pt", "2c", 0.25, 0.25, 0.6232], ["Si", "2b", 0.75, 0.25, 0.5], ["Si", "2c", 0.25, 0.25, 0.8695]], "relaxed_in": "r²SCAN", "starting_structure": "a calculated one from the Open Quantum Materials Database"}, "values": {"sites": {"Eu": {"Vzz_1e21_V_per_m2": 5.29, "asymmetry": 0.05, "isotope": "151Eu", "quadrupole_coupling_size_MHz": 116, "highest_NQR_line_MHz": 34.6}, "Si1": {"Vzz_1e21_V_per_m2": -2.67, "asymmetry": 0.01}, "Si2": {"Vzz_1e21_V_per_m2": -0.82, "asymmetry": 0.03}}}, "ground_state": {"method": "r²SCAN", "program": "our DFT code", "energy_above_hull_meV_per_atom": 0, "magnetic_order": "antiferromagnetic"}, "notes_on_the_results": {"notes": ["At Pt2, a coarser mesh of k-points changes the gradient by 24%.", "By Löwdin's projections, Pt1's d orbitals hold 8.97 electrons, and dxy + dx²−y² − (dxz + dyz)/2 − dz² is −0.04, with z along the axis of Vzz; Pt2's d orbitals hold 8.91 electrons, and dxy + dx²−y² − (dxz + dyz)/2 − dz² is −0.06, with z along the axis of Vzz. These counts move charge from anions to cations, so they compare only between sites with like neighbours, and to about 0.03 electron. A positive imbalance makes Vzz more positive, but uneven p orbitals, which aren't counted, often outweigh it.", "The gradient at Pt1 and Pt2 is what is left of large parts that cancel. In our repeats of gradients over 0.3 × 10²¹ V/m² that passed our other checks, our DFT code's and VASP's sizes differed by over a quarter at 3 of 36 sites of Pd and 12 of 55 of Pt.", "At Eu, Si1 and Si2, a coarser mesh of k-points may change the gradient by up to a quarter, or by 0.04 × 10²¹ V/m² where it is small.", "The remaining notes are on the crystal's structure and ground state.", "Spin–orbit coupling takes the ground state's density of states at the Fermi level from 0.68 to 0.96 per eV per atom. So large a change may come from a sharp peak, and is then unreliable."]}, "run_times": {"this_property": ["Our DFT code, r²SCAN single point with electric field gradients, 2 runs (20 atoms, spin-polarised, 800 eV cutoff): 97 s (240 k-points) and 3.6 min (512 k-points) on 16 vCPUs (AMD EPYC).", "Our DFT code, r²SCAN single point (20 atoms, 256 k-points, spin-polarised): 91 s on 16 vCPUs (AMD EPYC).", "Together these used 1.8 vCPU-hours."]}}